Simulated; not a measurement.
{"formula": "ZrTe", "space_group": "P-6m2", "property": "relaxed structure and formation energy", "method": {"name": "r²SCAN", "program": "dft", "known_error": "On compounds other than oxides and halides in our tests, it missed measured formation enthalpies by 0.06 eV per atom and volumes by 1.6% on average. Its competing phases and elements may have used any of our builds. Put on one zero, their energies agreed within 0.13 meV per atom in nine of ten, but about one magnetic run in fifty ended in another state."}, "notes": ["A learned potential took the relaxation's first steps, and DFT finished it. No distortion of lower symmetry was looked for, except any that an order of spins or orbitals brings, so the crystal may be unstable against one.", "The values with spin–orbit coupling rest on a further run, with no atom moved. All the others leave it out.", "The hull is built from a list of measured and predicted phases of these elements, in the same method. Most of those were relaxed by a learned potential and then loosely by DFT, which in a few left the potential's cell as it was.", "In our tests the cohesive energies of 22 transition metals missed by 0.4 eV per atom on average, and a compound carries its elements' errors in proportion.", "The formation energy is relative to ω-Zr (lower in r²SCAN than its usual form) and trigonal Te."], "caution": "Some of these results are doubtful; see the notes after them.", "values": {"formation_energy_eV_per_atom": -1.039, "energy_above_hull_meV_per_atom": 0, "cohesive_energy_eV_per_atom": 5.02, "band_gap_eV": 0.0, "states_at_fermi_level_per_eV_per_atom": 0.12, "unenhanced_sommerfeld_coefficient_mJ_per_K2_per_mol_of_atoms": 0.29, "density_g_per_cm3": 7.49, "volume_Å3_per_atom": 24.26, "magnetic_order": "none", "formation_energy_with_spin_orbit_eV_per_atom": -1.031, "band_gap_with_spin_orbit_eV": 0.0, "states_at_fermi_level_with_spin_orbit_per_eV_per_atom": 0.12, "dimensions_of_bonding": 3, "is_polar": false, "nearest_neighbours_Å": {"Zr–Te": 2.93}, "neighbours": {"Zr": "6 Te at 2.93 Å [ZrTe₆ trigonal prism]", "Te": "6 Zr at 2.93 Å"}, "shortest_distances_of_other_pairs_Å": {"Zr–Zr": 3.81}, "lowest_mixture_of_other_formulas": [{"formula": "Zr5Te4", "space_group": "I4/m", "share_of_atoms": 0.562, "formation_energy_eV_per_atom": -0.961, "structure_is_from": "the Materials Project"}, {"formula": "Zr3Te4", "space_group": "P6_3/m", "share_of_atoms": 0.438, "formation_energy_eV_per_atom": -1.082, "structure_is_by_analogy": true}], "energy_above_that_mixture_meV_per_atom": -26}, "measured": ["Measured at an unlisted temperature: a = 3.763 Å and c = 3.862 Å (Metalurgija, Croatia 31, 107, 1992; COD 1541211). The relaxed volume is 2.5% larger.", "Measured: volume 23.68 Å³/atom (diffraction).", "Measured: volume 23.63 Å³/atom (diffraction)."], "structure": {"cell": {"a": 3.806, "c": 3.869}, "sites": [["Zr", "1a", 0, 0, 0], ["Te", "1d", "1/3", "2/3", 0.5]], "relaxed_in": "r²SCAN", "before_relaxation": {"source": "a measured one from the Crystallography Open Database", "space_group": "P-6m2", "cell": {"a": 3.763, "c": 3.862}, "sites": [["Zr", "1a", 0, 0, 0], ["Te", "1d", "1/3", "2/3", 0.5]]}}, "notes_on_the_results": {"notes": ["The states at the Fermi level are averaged over about 0.1 eV. Its bands overlap so little that this average may be what gives it most of them, so they and the Sommerfeld coefficient are only rough.", "Through its 6 Te, Zr shares faces with 2 Zr, edges with 6 Zr, and corners with 12 Zr (Zr–Te–Zr 136°).", "Another structure of this formula, a measured one (COD 4115497) in space group Pnma, lies 26 meV per atom above the crystal.", "The relaxed crystal is itself among the listed phases, one from the Materials Project, and the Materials Project or the COD lists a sample in its space group.", "No lower state came from starting with parallel spins.", "It has no gap, as the valence and conduction bands overlap, by at least 0.20 eV.", "With spin–orbit coupling it has no gap, as the valence and conduction bands overlap by at least 0.13 eV. Without it there is none, as they overlap by at least 0.20 eV. The two overlaps come from different k-points, so a change in them needn't all be the coupling's.", "Its bands, in r²SCAN, touch or overlap only slightly, and that functional can close a real gap."]}, "run_times": {"relaxation_and_ground_state": ["r²SCAN single point, 4 runs (2 atoms): from 5 s (6×6×6 k-mesh, spin-polarised) to 9 s (11×11×11 k-mesh, spin-polarised, light settings) on 4 vCPUs, summing to 27 s.", "r²SCAN relaxation, 2 runs (2 atoms): 7 s (13×13×13 k-mesh, 5 steps) and 20 s (5,100 k-points, 4 steps) on 4 vCPUs.", "r²SCAN single point with band energies, 4 runs (2 atoms, 10×10×10 k-mesh): from 4 s (bands at 31 k-points) to 9 s (bands at 1,063 k-points) on 4 vCPUs, summing to 23 s.", "r²SCAN single point with density of states (2 atoms, 15×15×15 k-mesh): 15 s on 4 vCPUs (Intel Xeon Platinum 8488C).", "r²SCAN+SOC single point with density of states (2 atoms, 15×15×15 k-mesh): 27 s on 4 vCPUs (Intel Xeon 6975P-C).", "r²SCAN+SOC single point with band energies (2 atoms, 15×15×15 k-mesh, bands at 12 k-points): 19 s on 4 vCPUs (Intel Xeon 6975P-C).", "Together these used 9.2 vCPU-minutes."]}}